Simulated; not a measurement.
{"formula": "ZrTeS2", "space_group": "P2_1/m", "property": "one free layer's structure and bands, and the energy to peel it off the crystal", "method": {"name": "r²SCAN+rVV10, with HSE06 for the gap that is marked so", "program": "dft", "known_error": "In our tests its exfoliation energies lay within the wide scatter of measurements for three crystals and 35% under the one measurement for a fourth, the gaps of 11 monolayers were on average a fifth narrower than tunnelling spectra give on a substrate (which itself narrows them), and the ionisation energies of three dichalcogenides were within 0.15 eV of the usual values on a substrate, so that with the narrow gaps their affinities came out 0.4 to 0.6 eV too large, while wide-gap BN's ionisation energy was 1.5 eV too small. Those tests were all without HSE06."}, "notes": ["X lies along the layer's a, and Y along its b.", "The layer's other figures leave out spin–orbit coupling.", "The shortest contact between the crystal's layers is Te–S.", "The layer was relaxed with about 14 Å of vacuum between its images, keeping its symmetry, and wasn't tested for distortions or unstable vibrations. Its cell is converged to about 0.3% by its stress, with any steps made between relaxations in fixed cells.", "The space group and the ground state are the bulk crystal's, as are the sizes of the errors in the later notes, though their warnings about the method hold for the layer too."], "caution": "Some of these results are doubtful; see the notes after them.", "structure": {"free_layer": {"layer_group_in_its_standard_setting": "p2_1/m11", "cell": {"a": 3.77, "b": 5.156, "gamma": 90.0}, "columns": ["element", "x", "y", "height_Å"], "atoms": [["Zr", 0.75, 0.2491, -1.383], ["Zr", 0.25, 0.7509, 1.383], ["Te", 0.25, 0.483, -3.355], ["Te", 0.75, 0.517, 3.355], ["S", 0.25, 0.0182, -2.779], ["S", 0.75, 0.7456, -0.435], ["S", 0.25, 0.2544, 0.435], ["S", 0.75, 0.9818, 2.779]], "relaxed_in": "r²SCAN+rVV10"}, "bulk_crystal": {"cell": {"a": 5.141, "b": 3.771, "c": 9.831, "beta": 101.83}, "sites": [["Zr", "2e", 0.1925, 0.25, 0.356], ["Te", "2e", 0.6502, 0.25, 0.8487], ["S", "2e", 0.0954, 0.25, 0.7888], ["S", "2e", 0.7281, 0.25, 0.4548]], "relaxed_in": "r²SCAN+rVV10", "starting_structure": "a calculated one from the Open Quantum Materials Database"}}, "values": {"exfoliation_energy_meV_per_Å2": 22.2, "exfoliation_energy_meV_per_atom": 54, "layer_band_gap_eV": 0.36, "layer_gap_is_direct": null, "layer_least_direct_gap_eV": 0.45, "layer_least_direct_gap_at": "Y", "layer_band_gap_hse06_eV": 0.79, "layer_band_gap_with_spin_orbit_eV": 0.43, "layer_ionisation_energy_eV": 5.01, "layer_electron_affinity_eV": 4.64, "layer_magnetic_order": "none", "layer_thickness_between_outermost_nuclei_Å": 6.71, "layer_strain_when_freed_percent": {"least": 0.0, "greatest": 0.3}, "layer_spacing_in_the_crystal_Å": 9.62, "shortest_contact_between_layers_Å": 4.01}, "ground_state": {"method": "r²SCAN+rVV10", "program": "dft", "energy_above_hull_meV_per_atom": 68, "magnetic_order": "none"}, "notes_on_the_results": {"notes": ["The layer's gap comes out indirect, with its valence top at a point 0.4 of the way from Γ to Y and its conduction bottom at Y, but by under 0.1 eV, too little for the method to settle.", "In HSE06, by the DFT code, at the same positions and without spin–orbit coupling, the layer's gap is 0.79 eV, direct or nearly so. The crystal's gap in HSE06 is 0.57 eV.", "In the DFT code's r²SCAN+rVV10, the layer's gap is 0.43 eV with spin–orbit coupling and 0.36 eV without.", "The remaining notes are on the crystal's structure and ground state.", "In r²SCAN+rVV10, a gap as narrow as this crystal's is often half the real one, or less."]}, "run_times": {"this_property": ["r²SCAN+rVV10 single point, 5 runs (8 atoms): from 9 s (30 k-points) to 18 s (192 k-points) on 4 vCPUs (AMD EPYC), summing to 66 s.", "r²SCAN+rVV10 single point (8 atoms, 192 k-points): 10 s on 16 vCPUs (AMD EPYC).", "r²SCAN+rVV10 relaxation in a fixed cell, 4 runs (8 atoms, 48 k-points, cell with vacuum): from 9 s (5 steps) to 14 s (6 steps) on 16 vCPUs (AMD EPYC), summing to 44 s.", "r²SCAN+rVV10 single point with band energies, 4 runs (8 atoms, 48 k-points, cell with vacuum): from 9 s (bands at 100 k-points) to 11 s (bands at 46 k-points) on 16 vCPUs (AMD EPYC), summing to 40 s.", "r²SCAN+rVV10 single point with band energies, 2 runs (8 atoms, 48 k-points, bands at 29 k-points, cell with vacuum): 23 to 25 s each on 4 vCPUs (AMD EPYC).", "HSE06 single point with band energies (8 atoms, 50 k-points, bands at 4 k-points): 24 s on 32 vCPUs (AMD EPYC).", "HSE06 single point with band energies, 3 runs (8 atoms, 105 k-points): from 21 s (bands at 4 k-points) to 25 s (bands at 14 k-points) on 16 vCPUs (AMD EPYC), summing to 71 s.", "r²SCAN+rVV10+SOC single point with band energies (8 atoms, 30 k-points, bands at 13 k-points): 13 s on 16 vCPUs (AMD EPYC).", "Together these used 68 vCPU-minutes."]}}